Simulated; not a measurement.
{"formula": "La3BiO7", "space_group": "Cmcm", "property": "shifts of the vibrations at Γ with pressure", "method": {"name": "harmonic modes at Γ, from force constants by perturbation theory in r²SCAN, in cells with 2% less and more volume, with the shape and atoms relaxed", "program": "The DFT code, with our own scripts for the modes and their slopes", "known_error": "In our tests on 14 insulators without moments, half of 62 measured slopes, all under 10 cm⁻¹ per GPa, were met within 0.4, and nine in ten within 1.1."}, "notes": ["A Grüneisen parameter is −d ln ν/d ln V, and a slope is that times the frequency over the bulk modulus, both at zero pressure and 0 K.", "In our tests, two codes' Grüneisen parameters differed by up to 0.15 for lines above 170 cm⁻¹, and mostly by up to 0.4 for those from 90 to 150, and none under 90 was compared. For a line near 90 cm⁻¹ that pressure softens fast, they were −5.9 and −4.4.", "Polar modes are taken at their transverse frequencies.", "The vibrations are calculated without spin–orbit coupling, which can shift them with such heavy atoms.", "The remaining notes are on the crystal's structure and ground state.", "The gap in r²SCAN is typically 20 to 30% too narrow, by our tests."], "values": {"highest_mode_slope_cm-1_per_GPa": 6.5, "highest_mode_gruneisen_parameter": 1.35, "least_gruneisen_parameter_of_modes_from_50_cm-1": 0.0, "modes": [{"frequency_cm-1": 64, "symmetry": "B3u", "allowed_in": "infrared", "gruneisen_parameter": 8.2, "slope_cm-1_per_GPa": 3.9, "kinetic_energy_and_motion": "La 85%"}, {"frequency_cm-1": 66, "symmetry": "Au", "allowed_in": "neither Raman nor infrared", "gruneisen_parameter": 7.6, "slope_cm-1_per_GPa": 3.7, "kinetic_energy_and_motion": "La 90%"}, {"frequency_cm-1": 84, "symmetry": "Au", "allowed_in": "neither Raman nor infrared", "gruneisen_parameter": 0.2, "slope_cm-1_per_GPa": 0.1, "kinetic_energy_and_motion": "La 74%, Bi 19%"}, {"frequency_cm-1": 85, "symmetry": "B1u", "allowed_in": "infrared", "gruneisen_parameter": 4.2, "slope_cm-1_per_GPa": 2.7, "kinetic_energy_and_motion": "La 77%, Bi 22%"}, {"frequency_cm-1": 85, "symmetry": "B2u", "allowed_in": "infrared", "gruneisen_parameter": 0.0, "slope_cm-1_per_GPa": 0.0, "kinetic_energy_and_motion": "La 61%, Bi 29%"}, {"frequency_cm-1": 91, "symmetry": "B1g", "allowed_in": "Raman", "gruneisen_parameter": 0.5, "slope_cm-1_per_GPa": 0.4, "kinetic_energy_and_motion": "La 95%"}, {"frequency_cm-1": 111, "symmetry": "B1u", "allowed_in": "infrared", "gruneisen_parameter": 2.2, "slope_cm-1_per_GPa": 1.8, "kinetic_energy_and_motion": "La 61%, Bi 36%"}, {"frequency_cm-1": 117, "symmetry": "Au", "allowed_in": "neither Raman nor infrared", "gruneisen_parameter": 1.9, "slope_cm-1_per_GPa": 1.7, "kinetic_energy_and_motion": "Bi 53%, La 26%, O 21%"}, {"frequency_cm-1": 118, "symmetry": "B1g", "allowed_in": "Raman", "gruneisen_parameter": 1.4, "slope_cm-1_per_GPa": 1.2, "kinetic_energy_and_motion": "La 84%, O 16%"}, {"frequency_cm-1": 120, "symmetry": "B2g", "allowed_in": "Raman", "gruneisen_parameter": 1.8, "slope_cm-1_per_GPa": 1.6, "kinetic_energy_and_motion": "O 58%, La 42%"}, {"frequency_cm-1": 123, "symmetry": "B1u", "allowed_in": "infrared", "gruneisen_parameter": 2.0, "slope_cm-1_per_GPa": 1.8, "kinetic_energy_and_motion": "Bi 69%, O 28%"}, {"frequency_cm-1": 124, "symmetry": "B3u", "allowed_in": "infrared", "gruneisen_parameter": 1.9, "slope_cm-1_per_GPa": 1.7, "kinetic_energy_and_motion": "La 83%"}, {"frequency_cm-1": 127, "symmetry": "B1u", "allowed_in": "infrared", "gruneisen_parameter": 2.1, "slope_cm-1_per_GPa": 2.0, "kinetic_energy_and_motion": "La 88%"}, {"frequency_cm-1": 128, "symmetry": "Ag", "allowed_in": "Raman", "gruneisen_parameter": 1.9, "slope_cm-1_per_GPa": 1.8, "kinetic_energy_and_motion": "La 96%"}, {"frequency_cm-1": 136, "symmetry": "B3u", "allowed_in": "infrared", "gruneisen_parameter": 1.2, "slope_cm-1_per_GPa": 1.3, "kinetic_energy_and_motion": "La 54%, O 23%, Bi 23%"}, {"frequency_cm-1": 163, "symmetry": "B2u", "allowed_in": "infrared", "gruneisen_parameter": 2.2, "slope_cm-1_per_GPa": 2.6, "kinetic_energy_and_motion": "La 84%"}, {"frequency_cm-1": 164, "symmetry": "B1g", "allowed_in": "Raman", "gruneisen_parameter": 2.6, "slope_cm-1_per_GPa": 3.1, "kinetic_energy_and_motion": "O 84%, La 16%"}, {"frequency_cm-1": 166, "symmetry": "B2u", "allowed_in": "infrared", "gruneisen_parameter": 1.9, "slope_cm-1_per_GPa": 2.3, "kinetic_energy_and_motion": "Bi 48%, La 31%, O 21%"}, {"frequency_cm-1": 170, "symmetry": "B3g", "allowed_in": "Raman", "gruneisen_parameter": 1.78, "slope_cm-1_per_GPa": 2.2, "kinetic_energy_and_motion": "La 97%"}, {"frequency_cm-1": 171, "symmetry": "B2g", "allowed_in": "Raman", "gruneisen_parameter": 2.86, "slope_cm-1_per_GPa": 3.6, "kinetic_energy_and_motion": "La 56%, O 44%"}, {"frequency_cm-1": 178, "symmetry": "Ag", "allowed_in": "Raman", "gruneisen_parameter": 0.43, "slope_cm-1_per_GPa": 0.6, "kinetic_energy_and_motion": "La 87%"}, {"frequency_cm-1": 186, "symmetry": "B2u", "allowed_in": "infrared", "gruneisen_parameter": 1.81, "slope_cm-1_per_GPa": 2.5, "kinetic_energy_and_motion": "La 42%, Bi 42%, O 15%"}, {"frequency_cm-1": 186, "symmetry": "B1u", "allowed_in": "infrared", "gruneisen_parameter": 1.77, "slope_cm-1_per_GPa": 2.4, "kinetic_energy_and_motion": "O 81%, Bi 16%"}, {"frequency_cm-1": 197, "symmetry": "B2u", "allowed_in": "infrared", "gruneisen_parameter": 1.51, "slope_cm-1_per_GPa": 2.2, "kinetic_energy_and_motion": "La 50%, O 29%, Bi 21%"}, {"frequency_cm-1": 208, "symmetry": "B1g", "allowed_in": "Raman", "gruneisen_parameter": 1.82, "slope_cm-1_per_GPa": 2.8, "kinetic_energy_and_motion": "O 100%"}, {"frequency_cm-1": 217, "symmetry": "B1u", "allowed_in": "infrared", "gruneisen_parameter": 2.56, "slope_cm-1_per_GPa": 4.1, "kinetic_energy_and_motion": "O 91%"}, {"frequency_cm-1": 237, "symmetry": "B3u", "allowed_in": "infrared", "gruneisen_parameter": 1.66, "slope_cm-1_per_GPa": 2.9, "kinetic_energy_and_motion": "O 93%"}, {"frequency_cm-1": 245, "symmetry": "B2u", "allowed_in": "infrared", "gruneisen_parameter": 2.22, "slope_cm-1_per_GPa": 4.0, "kinetic_energy_and_motion": "O 82%, La 16%"}, {"frequency_cm-1": 250, "symmetry": "Ag", "allowed_in": "Raman", "gruneisen_parameter": 1.9, "slope_cm-1_per_GPa": 3.5, "kinetic_energy_and_motion": "O 95%"}, {"frequency_cm-1": 250, "symmetry": "B2u", "allowed_in": "infrared", "gruneisen_parameter": 0.97, "slope_cm-1_per_GPa": 1.8, "kinetic_energy_and_motion": "La 52%, O 45%"}, {"frequency_cm-1": 257, "symmetry": "B3g", "allowed_in": "Raman", "gruneisen_parameter": 2.05, "slope_cm-1_per_GPa": 3.9, "kinetic_energy_and_motion": "O 100%"}, {"frequency_cm-1": 271, "symmetry": "Ag", "allowed_in": "Raman", "gruneisen_parameter": 2.08, "slope_cm-1_per_GPa": 4.2, "kinetic_energy_and_motion": "O 88%"}, {"frequency_cm-1": 274, "symmetry": "B1u", "allowed_in": "infrared", "gruneisen_parameter": 1.37, "slope_cm-1_per_GPa": 2.8, "kinetic_energy_and_motion": "O 92%"}, {"frequency_cm-1": 275, "symmetry": "Au", "allowed_in": "neither Raman nor infrared", "gruneisen_parameter": 1.81, "slope_cm-1_per_GPa": 3.7, "kinetic_energy_and_motion": "O 88%"}, {"frequency_cm-1": 279, "symmetry": "B3u", "allowed_in": "infrared", "gruneisen_parameter": 1.13, "slope_cm-1_per_GPa": 2.4, "kinetic_energy_and_motion": "O 77%"}, {"frequency_cm-1": 285, "symmetry": "Au", "allowed_in": "neither Raman nor infrared", "gruneisen_parameter": 0.7, "slope_cm-1_per_GPa": 1.5, "kinetic_energy_and_motion": "O 78%, Bi 18%"}, {"frequency_cm-1": 293, "symmetry": "B1u", "allowed_in": "infrared", "gruneisen_parameter": 1.6, "slope_cm-1_per_GPa": 3.5, "kinetic_energy_and_motion": "O 94%"}, {"frequency_cm-1": 297, "symmetry": "B3g", "allowed_in": "Raman", "gruneisen_parameter": 1.34, "slope_cm-1_per_GPa": 3.0, "kinetic_energy_and_motion": "O 100%"}, {"frequency_cm-1": 308, "symmetry": "B3u", "allowed_in": "infrared", "gruneisen_parameter": 1.76, "slope_cm-1_per_GPa": 4.0, "kinetic_energy_and_motion": "O 92%"}, {"frequency_cm-1": 310, "symmetry": "B3g", "allowed_in": "Raman", "gruneisen_parameter": 1.54, "slope_cm-1_per_GPa": 3.5, "kinetic_energy_and_motion": "O 100%"}, {"frequency_cm-1": 311, "symmetry": "B2g", "allowed_in": "Raman", "gruneisen_parameter": 1.3, "slope_cm-1_per_GPa": 3.0, "kinetic_energy_and_motion": "O 99%"}, {"frequency_cm-1": 317, "symmetry": "Ag", "allowed_in": "Raman", "gruneisen_parameter": 1.22, "slope_cm-1_per_GPa": 2.9, "kinetic_energy_and_motion": "O 100%"}, {"frequency_cm-1": 324, "symmetry": "B1g", "allowed_in": "Raman", "gruneisen_parameter": 1.79, "slope_cm-1_per_GPa": 4.3, "kinetic_energy_and_motion": "O 97%"}, {"frequency_cm-1": 340, "symmetry": "B2u", "allowed_in": "infrared", "gruneisen_parameter": 1.06, "slope_cm-1_per_GPa": 2.7, "kinetic_energy_and_motion": "O 83%, Bi 16%"}, {"frequency_cm-1": 373, "symmetry": "Ag", "allowed_in": "Raman", "gruneisen_parameter": 1.01, "slope_cm-1_per_GPa": 2.8, "kinetic_energy_and_motion": "O 100%"}, {"frequency_cm-1": 375, "symmetry": "B2u", "allowed_in": "infrared", "gruneisen_parameter": 1.11, "slope_cm-1_per_GPa": 3.1, "kinetic_energy_and_motion": "O 96%"}, {"frequency_cm-1": 379, "symmetry": "B3u", "allowed_in": "infrared", "gruneisen_parameter": 1.27, "slope_cm-1_per_GPa": 3.6, "kinetic_energy_and_motion": "O 92%"}, {"frequency_cm-1": 382, "symmetry": "B1g", "allowed_in": "Raman", "gruneisen_parameter": 1.26, "slope_cm-1_per_GPa": 3.6, "kinetic_energy_and_motion": "O 99%"}, {"frequency_cm-1": 405, "symmetry": "B1g", "allowed_in": "Raman", "gruneisen_parameter": 1.64, "slope_cm-1_per_GPa": 4.9, "kinetic_energy_and_motion": "O 100%"}, {"frequency_cm-1": 418, "symmetry": "B3g", "allowed_in": "Raman", "gruneisen_parameter": 1.25, "slope_cm-1_per_GPa": 3.9, "kinetic_energy_and_motion": "O 98%"}, {"frequency_cm-1": 427, "symmetry": "B2u", "allowed_in": "infrared", "gruneisen_parameter": 1.28, "slope_cm-1_per_GPa": 4.1, "kinetic_energy_and_motion": "O 94%"}, {"frequency_cm-1": 449, "symmetry": "B3u", "allowed_in": "infrared", "gruneisen_parameter": 1.43, "slope_cm-1_per_GPa": 4.8, "kinetic_energy_and_motion": "O 98%"}, {"frequency_cm-1": 476, "symmetry": "Ag", "allowed_in": "Raman", "gruneisen_parameter": 1.14, "slope_cm-1_per_GPa": 4.0, "kinetic_energy_and_motion": "O 100%"}, {"frequency_cm-1": 480, "symmetry": "B1u", "allowed_in": "infrared", "gruneisen_parameter": 1.77, "slope_cm-1_per_GPa": 6.3, "kinetic_energy_and_motion": "O 94%; stretches Bi–O"}, {"frequency_cm-1": 491, "symmetry": "B2g", "allowed_in": "Raman", "gruneisen_parameter": 1.43, "slope_cm-1_per_GPa": 5.2, "kinetic_energy_and_motion": "O 100%; stretches Bi–O"}, {"frequency_cm-1": 515, "symmetry": "B3g", "allowed_in": "Raman", "gruneisen_parameter": 1.42, "slope_cm-1_per_GPa": 5.4, "kinetic_energy_and_motion": "O 100%; stretches Bi–O"}, {"frequency_cm-1": 528, "symmetry": "Au", "allowed_in": "neither Raman nor infrared", "gruneisen_parameter": 1.6, "slope_cm-1_per_GPa": 6.2, "kinetic_energy_and_motion": "O 96%; stretches Bi–O"}, {"frequency_cm-1": 535, "symmetry": "B2u", "allowed_in": "infrared", "gruneisen_parameter": 1.4, "slope_cm-1_per_GPa": 5.5, "kinetic_energy_and_motion": "O 96%; stretches Bi–O"}, {"frequency_cm-1": 555, "symmetry": "B3u", "allowed_in": "infrared", "gruneisen_parameter": 1.41, "slope_cm-1_per_GPa": 5.8, "kinetic_energy_and_motion": "O 97%; stretches Bi–O"}, {"frequency_cm-1": 583, "symmetry": "B1u", "allowed_in": "infrared", "gruneisen_parameter": 1.52, "slope_cm-1_per_GPa": 6.5, "kinetic_energy_and_motion": "O 98%; stretches Bi–O"}, {"frequency_cm-1": 585, "symmetry": "B1g", "allowed_in": "Raman", "gruneisen_parameter": 1.15, "slope_cm-1_per_GPa": 5.0, "kinetic_energy_and_motion": "O 100%; stretches Bi–O"}, {"frequency_cm-1": 606, "symmetry": "Ag", "allowed_in": "Raman", "gruneisen_parameter": 1.29, "slope_cm-1_per_GPa": 5.8, "kinetic_energy_and_motion": "O 100%; stretches Bi–O"}, {"frequency_cm-1": 649, "symmetry": "B3g", "allowed_in": "Raman", "gruneisen_parameter": 1.35, "slope_cm-1_per_GPa": 6.5, "kinetic_energy_and_motion": "O 99%; stretches Bi–O"}], "bulk_modulus_GPa": 135, "percent_change_of_axes_for_1_percent_of_volume": {"a": 0.42, "b": 0.3, "c": 0.27}}, "structure": {"cell": {"a": 7.856, "b": 11.203, "c": 7.996}, "sites": [["La", "4a", 0, 0, 0], ["La", "8g", 0.2358, 0.2642, 0.25], ["Bi", "4b", 0, 0.5, 0], ["O", "4c", 0, 0.1349, 0.25], ["O", "4c", 0, 0.4314, 0.25], ["O", "4c", 0, 0.8718, 0.25], ["O", "16h", 0.198, 0.3763, 0.5275]], "relaxed_in": "r²SCAN", "starting_structure": "a calculated one from the Alexandria database"}, "ground_state": {"method": "r²SCAN", "program": "dft", "energy_above_hull_meV_per_atom": 0, "magnetic_order": "none"}, "notes_on_the_results": {"notes": ["A separate calculation of its harmonic spectrum, by frozen waves, found no imaginary mode at its own wavevectors."]}, "run_times": {"this_property": ["r²SCAN relaxation in a fixed cell, 6 runs (22 atoms, 128 k-points): from 17 s (2 steps) to 32 s (5 steps) on 16 vCPUs (AMD EPYC), summing to 2.2 min.", "r²SCAN DFPT Γ-point phonons with their ground state, 3 runs (22 atoms, 48 k-points): 62 to 77 s each on 16 vCPUs (AMD EPYC), summing to 3.4 min.", "Together these used 89 vCPU-minutes."]}}